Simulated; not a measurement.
{"formula": "Fe13Zn3", "space_group": "Amm2", "property": "Bader charges", "method": {"name": "r²SCAN, with Bader's analysis of the density", "program": "our DFT code", "known_error": "In our tests on over 100 crystals, our DFT code's and VASP's mean charges of an element differed by 0.01 e in the median, and by about 0.3 e at most, in perchlorates, where our DFT code's match a calculation with all the electrons."}, "notes": ["Sites are numbered by element in the order of the structure's list, and are given only where an element's atoms differ by 0.05 e or more.", "A Bader charge is not an oxidation state: in a salt it's usually smaller, and in an alloy it also counts how the atoms share the space.", "Our own script averages the atoms' charges, and gives any maximum of the density on a bond between two like atoms of a non-metal or metalloid to those atoms.", "Electrons between the atoms, as in an electride, count as an atom's unless the density has a maximum there.", "The remaining notes are on the crystal's structure and ground state.", "r²SCAN puts the magnetic metals Cr, Fe and Co too low in energy beside many of their compounds, so one that has been made can seem unstable, most of all where that element is among its competing phases.", "r²SCAN can give a metal moments that are too large, or that the real one lacks, and can choose the wrong order."], "structure": {"cell": {"a": 5.863, "b": 8.115, "c": 8.114}, "sites": [["Fe", "2a", 0, 0, -0.0056], ["Fe", "2a", 0, 0, 0.4908], ["Fe", "2b", 0.5, 0, 0], ["Fe", "4c", 0.2469, 0, 0.2452], ["Fe", "4d", 0, 0.2458, 0.2402], ["Fe", "4e", 0.5, 0.2431, 0.2437], ["Fe", "8f", 0.2472, 0.247, 0.9937], ["Zn", "2b", 0.5, 0, 0.4927], ["Zn", "4c", 0.251, 0, 0.7448]], "relaxed_in": "r²SCAN", "starting_structure": "a calculated one from the Alexandria database"}, "values": {"mean_charges_e": {"Fe": 0.03, "Zn": -0.12}, "charges_of_unlike_sites_e": {"Zn1": -0.08, "Zn2": -0.13}, "mean_basin_volumes_Å3": {"Fe": 12.0, "Zn": 12.5}}, "ground_state": {"method": "r²SCAN", "program": "our DFT code", "energy_above_hull_meV_per_atom": 26, "magnetic_order": "ferromagnetic"}, "run_times": {"this_property": ["Our DFT code, r²SCAN single point with Bader charges (16 atoms, 432 k-points, spin-polarised): 2.8 min on 16 vCPUs (Intel Xeon)."]}}